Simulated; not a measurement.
{"title": "Infrared bands before and after a step. Later ligand exchange, on amorphous SiO₂ with 4.1 OH per nm²: first SiMe₂(NMe₂)₂ binds at O–H and loses NMe₂ as HNMe₂; and in this step the grafted group loses NMe₂ as HNMe₂ to another O–H", "sort": "later ligand exchange", "process": "Steps of this sort occur in an inhibitor's adsorption for area-selective deposition. These molecules and this surface are one of many combinations that were calculated for comparison, and need not be a working process.", "equation": "O–H* + O–SiMe₂(NMe₂)* → (O)₂SiMe₂* + HNMe₂", "notation": "A star marks what is bound to the surface. The atoms before a grafted atom count the surface's hydrogens that its ligands have taken, and it may be bonded to more. Me is methyl and NMe₂ is dimethylamido.", "surface": "amorphous SiO₂ with 4.1 OH per nm², carrying the product of O–H* + SiMe₂(NMe₂)₂ → O–SiMe₂(NMe₂)* + HNMe₂. Its Si atom is bonded to one O of the face's own", "molecules": ["SiMe₂(NMe₂)₂, bis(dimethylamino)dimethylsilane", "HNMe₂, dimethylamine"], "series": [{"series": "on several surfaces: first SiMe₂(NMe₂)₂ binds at X–H and loses NMe₂ as HNMe₂; and in this step the grafted group loses NMe₂ as HNMe₂ to another X–H", "what_changes": "the surface", "here": "amorphous SiO₂ with 4.1 OH per nm²"}, {"series": "on amorphous SiO₂ with 4.1 OH per nm²: first SiMe₂L₂ binds at O–H and loses L as HL; and in this step the grafted group loses L as HL to another O–H", "what_changes": "the ligand L", "here": "NMe₂"}, {"series": "on amorphous SiO₂ with 4.1 OH per nm²: first a precursor of Si binds at O–H and loses NMe₂ as HNMe₂; and in this step the grafted group loses NMe₂ as HNMe₂ to another O–H", "what_changes": "the rest of the precursor", "here": "SiMe₂(NMe₂)₂"}, {"series": "on amorphous SiO₂ with 4.1 OH per nm²: SiMe₂(NMe₂)₂ loses one NMe₂ after another, the first as it arrives from the gas", "what_changes": "the number of ligands already lost", "here": 1}], "method": {"structures": "The slab was cut from a glass that the learned potential PET-MAD-S 1.6 quenched from the melt, and that r²SCAN+rVV10 relaxed to zero stress. Its lower part is held, and the cut bonds there are capped with H or OH. That potential chose which silanols to condense, and annealed the top, and r²SCAN+rVV10 then chose among several forms. This is one patch of 1.5 nm² of one glass, whose sites differ from each other and from other patches'. It has strained small rings, and hollows about 5 Å deep. The first exchange was kept to silanols with another Si's within 3.2 Å, so that a second is in reach. A learned potential (or in a few steps a rule) proposed the step's product, and r²SCAN+rVV10 in our DFT code relaxed it and the surface before the step. Lower forms may exist. The periodic cell is 12.05 by 12.04 Å at 91°, with about 10 Å of vacuum along z. For this record each method relaxed all but the 34 held atoms again, in that same cell, by our quasi-Newton optimiser on VASP's forces, to 0.015 eV/Å unless a doubt says otherwise.", "dft": "Plane-wave PAW DFT in VASP 6.6.1, with a cutoff of 520 eV, the Γ point alone, Gaussian smearing of 0.01 eV, a dipole correction, and no spin unless a note says so. A value is r²SCAN+rVV10's unless it names another method.", "vibrations": "Each method's force constants are from central differences of its forces, at ±0.03 Å, or ±0.015 Å for an H on C, N, O, F or another H. Only the atoms whose positions are listed move: the added and the reacting groups, some other groups whose bond to H the step stretches, shortens or turns, and some of the atoms that hold them. The others are held in place, and atoms that a translation of the slab relates share their constants.", "bands": "A band gathers nearby modes with one assignment, and gives their summed intensity and their mean wavenumber, weighted by the intensities of r²SCAN+rVV10's modes. Another method's modes, and those with every moving H replaced by D, are matched by overlap, and left out where that is poor. Modes under 300 cm⁻¹ aren't given, nor the slab's own, nor most that are dark because like groups move out of phase. A band's coupling is the kinetic energy that the held neighbours would have as free masses, as a share of its own. It's stated from 4%, where the band is less sure, and the band is left out from 8%, or from 30% for a ligand's own motion. Some that are given still lie among the slab's own phonons, and would mix with them.", "assignments": "Our code makes the assignments, by each bond's share of the potential energy and the bends' kinetic energies. Shares are rough for bends, and for bonds in a ring or a bridge, so a name with a share under half is unsure too. “On” lists a group's bonded neighbours, and a dash says nothing of a bond's order. Symmetric and antisymmetric compare a bridge's bonds to like atoms, and otherwise the like bonds of the atom that is named first. A skeletal bend changes the directions of the named atom's bonds to heavy atoms. Its share is scaled down above 1100 cm⁻¹, where such motion is mostly recoil. A group is called hydrogen-bonded if its H points towards a C, N, O or F within 2.2 Å, and weakly so within 2.6 Å. Those limits are 2.3 and 2.9 Å for a heavier chalcogen or halogen, and 1.8 and 2.05 Å for a hydride. A force constant is the Cartesian one between the bond's two atoms, along the bond, and not a valence one.", "intensities": "An intensity is the usual double-harmonic one, per mole of cells, for only the named directions of the field. The normal one is from the slope of the whole cell's dipole, so it includes the slab's screening, and is that for a field in the vacuum. That slope is found from the forces in fields of ±0.1 V/Å in PBEsol, and otherwise from the displacements. The in-plane one sums both directions, from PBEsol's Born charges by perturbation theory, with no dipole correction. These are rough on so few k-points, and what their sum misses zero by is taken off the slab's own heavy atoms. ", "anharmonicity": "“With anharmonicity” is an estimate for stretches of H, which takes each bond as a Morse oscillator whose exponent is from DFT's forces at ±0.06 Å, with one exponent for all of a carbon's H. It's rough for hydrogen-bonded groups."}, "known_errors": ["Against 27 measured bands of groups on oxides and nitrides, mostly as powders or films, r²SCAN+rVV10's wavenumbers (with anharmonicity for stretches of H, and otherwise harmonic) are a median 1.5% off, or 27 cm⁻¹, with 11 too high. 25 are within 6%, and the worst is 9% off. Of 24 differences of 20 cm⁻¹ or more between like bands, 19 have the right sign, and their median error is 60%. 2 more measured bands couldn't be matched with a calculated one. 1 hadn't finished, and couldn't turn the verdict. That missed our marks, which were a median of 2.5%, nine in ten within 6%, four signs in five, and differences to 50%.", "Intensities weren't checked on surfaces. In 21 measured bands of 8 small gases, r²SCAN+rVV10's are a median 18% off, and lie between 0.7 and 1.6 times the measured ones, which are themselves unsure by 10 to 20%.", "On 10 structures, letting one more shell of atoms move moved the bands above 1200 cm⁻¹ by a median of under 0.1% (at most 0.9%), and moved or split the lower ones by a median 0.7% (at most 7.4%). The former's intensities of over 10 km/mol changed by a median of under 1% (at most 87%).", "On 10 structures, a cutoff of 800 eV with finer grids (or on a metal a finer k-mesh and semicore shells) moved the bands above 1200 cm⁻¹ by a median 0.4% (at most 0.9%), and moved or split the lower ones by a median 0.2% (at most 2.1%). The former's intensities of over 10 km/mol changed by a median 3% (at most 25%).", "Wavenumbers are unscaled, and are for this one structure at rest, with its periodic images moving in phase. Overtones, Fermi resonances, line widths, temperature, other conformers and sites, and coupling to groups that are held are all left out."], "before_the_step": {"moving_atoms": "Si₅C₄H₁₅NO₄", "modes_given": "47 of 87", "bands": [{"assignment": "O–H stretch of hydrogen-bonded OH on Si", "at": "O96", "modes": 1, "harmonic_per_cm": {"r²SCAN+rVV10": 3674, "rev-vdW-DF2": 3504, "PBEsol": 3464}, "with_anharmonicity_per_cm": 3467, "harmonic_with_D_per_cm": 2674, "bond_Å": {"r²SCAN+rVV10": 0.969, "rev-vdW-DF2": 0.982, "PBEsol": 0.985}, "force_constant_eV_per_Å2": 46.0, "hydrogen_bond": "2.01 Å from H to O"}, {"assignment": "O–H stretch of hydrogen-bonded OH on Si", "at": "O98", "modes": 1, "harmonic_per_cm": {"r²SCAN+rVV10": 3451, "rev-vdW-DF2": 3303, "PBEsol": 3180}, "with_anharmonicity_per_cm": 3205, "harmonic_with_D_per_cm": 2516, "normal_intensity_km_per_mol": {"r²SCAN+rVV10": 0.3, "rev-vdW-DF2": 0.6, "PBEsol": 0.7}, "bond_Å": {"r²SCAN+rVV10": 0.978, "rev-vdW-DF2": 0.991, "PBEsol": 0.999}, "force_constant_eV_per_Å2": 41.2, "hydrogen_bond": "1.68 Å from H to O"}, {"assignment": "antisymmetric C–H stretch of CH₃ on N", "at": "C112", "modes": 1, "harmonic_per_cm": {"r²SCAN+rVV10": 3129, "rev-vdW-DF2": 3050, "PBEsol": 3040}, "with_anharmonicity_per_cm": 3006, "harmonic_with_D_per_cm": 2315, "normal_intensity_km_per_mol": {"r²SCAN+rVV10": 1.4, "rev-vdW-DF2": 1.3, "PBEsol": 0.0}, "in_plane_intensity_km_per_mol": {"PBEsol": 4.9}, "bond_Å": {"r²SCAN+rVV10": 1.09, "rev-vdW-DF2": 1.098, "PBEsol": 1.102}, "force_constant_eV_per_Å2": 30.5}, {"assignment": "antisymmetric C–H stretch of CH₃ on Si", "at": "C102 C106", "modes": 4, "harmonic_per_cm": {"r²SCAN+rVV10": 3100, "rev-vdW-DF2": 3018, "PBEsol": 3042}, "range_per_cm": [3090, 3103], "with_anharmonicity_per_cm": 2974, "harmonic_with_D_per_cm": 2293, "normal_intensity_km_per_mol": {"r²SCAN+rVV10": 12, "rev-vdW-DF2": 10, "PBEsol": 4.2}, "in_plane_intensity_km_per_mol": {"PBEsol": 5.0}, "bond_Å": {"r²SCAN+rVV10": 1.094, "rev-vdW-DF2": 1.102, "PBEsol": 1.103}, "force_constant_eV_per_Å2": 30.1}, {"assignment": "antisymmetric C–H stretch of CH₃ on N", "at": "C110", "share_percent": 75, "mixed_with": "antisymmetric C–H stretch of CH₃ on Si (25%)", "modes": 1, "harmonic_per_cm": {"r²SCAN+rVV10": 3094, "rev-vdW-DF2": 3013, "PBEsol": 3033}, "with_anharmonicity_per_cm": 2967, "harmonic_with_D_per_cm": 2290, "normal_intensity_km_per_mol": {"r²SCAN+rVV10": 2.7, "rev-vdW-DF2": 1.3, "PBEsol": 0.9}, "in_plane_intensity_km_per_mol": {"PBEsol": 9.6}, "bond_Å": {"r²SCAN+rVV10": 1.093, "rev-vdW-DF2": 1.101, "PBEsol": 1.103}, "force_constant_eV_per_Å2": 29.7}, {"assignment": "C–H stretch of CH₃ on N", "at": "C110 C112", "modes": 2, "harmonic_per_cm": {"r²SCAN+rVV10": 3047, "rev-vdW-DF2": 2965, "PBEsol": 2982}, "range_per_cm": [3046, 3056], "with_anharmonicity_per_cm": 2920, "harmonic_with_D_per_cm": 2253, "normal_intensity_km_per_mol": {"r²SCAN+rVV10": 13, "rev-vdW-DF2": 6.4, "PBEsol": 4.0}, "in_plane_intensity_km_per_mol": {"PBEsol": 34}, "bond_Å": {"r²SCAN+rVV10": 1.095, "rev-vdW-DF2": 1.104, "PBEsol": 1.105}, "force_constant_eV_per_Å2": 29.2}, {"assignment": "symmetric C–H stretch of CH₃ on Si", "at": "C102 C106", "modes": 2, "harmonic_per_cm": {"r²SCAN+rVV10": 3014, "rev-vdW-DF2": 2940, "PBEsol": 2954}, "range_per_cm": [3007, 3016], "with_anharmonicity_per_cm": 2883, "harmonic_with_D_per_cm": 2166, "normal_intensity_km_per_mol": {"r²SCAN+rVV10": 5.4, "rev-vdW-DF2": 0.4, "PBEsol": 0.6}, "in_plane_intensity_km_per_mol": {"PBEsol": 2.7}, "bond_Å": {"r²SCAN+rVV10": 1.094, "rev-vdW-DF2": 1.103, "PBEsol": 1.104}, "force_constant_eV_per_Å2": 30.1}, {"assignment": "O–H stretch of hydrogen-bonded OH on Si", "at": "O92", "share_percent": 72, "mixed_with": "C–H stretch of CH₃ on N (22%)", "modes": 1, "harmonic_per_cm": {"r²SCAN+rVV10": 3010}, "with_anharmonicity_per_cm": 2734, "harmonic_with_D_per_cm": 2202, "bond_Å": {"r²SCAN+rVV10": 1.0, "rev-vdW-DF2": 1.015, "PBEsol": 1.023}, "force_constant_eV_per_Å2": 32.5, "hydrogen_bond": "1.74 Å from H to N"}, {"assignment": "symmetric C–H stretch of CH₃ on N", "at": "C110 C112", "modes": 2, "harmonic_per_cm": {"r²SCAN+rVV10": 2959, "PBEsol": 2908}, "range_per_cm": [2959, 2971], "with_anharmonicity_per_cm": 2793, "harmonic_with_D_per_cm": 2133, "normal_intensity_km_per_mol": {"r²SCAN+rVV10": 100, "PBEsol": 14}, "in_plane_intensity_km_per_mol": {"PBEsol": 52}, "bond_Å": {"r²SCAN+rVV10": 1.098, "rev-vdW-DF2": 1.107, "PBEsol": 1.108}, "force_constant_eV_per_Å2": 28.3}, {"assignment": "antisymmetric deformation of CH₃ on N", "at": "C110 C112", "modes": 4, "harmonic_per_cm": {"r²SCAN+rVV10": 1494, "rev-vdW-DF2": 1449, "PBEsol": 1427}, "range_per_cm": [1473, 1510], "harmonic_with_D_per_cm": 1072}, {"assignment": "antisymmetric deformation of CH₃ on Si", "at": "C102 C106", "modes": 4, "harmonic_per_cm": {"r²SCAN+rVV10": 1445, "rev-vdW-DF2": 1404, "PBEsol": 1379}, "range_per_cm": [1433, 1451], "harmonic_with_D_per_cm": 1042, "normal_intensity_km_per_mol": {"r²SCAN+rVV10": 8.7, "rev-vdW-DF2": 9.0, "PBEsol": 11}, "in_plane_intensity_km_per_mol": {"PBEsol": 13}}, {"assignment": "umbrella of CH₃ on N", "at": "C110 C112", "mixed_with": "antisymmetric deformation of CH₃ on Si (16%)", "modes": 2, "harmonic_per_cm": {"r²SCAN+rVV10": 1443, "rev-vdW-DF2": 1404, "PBEsol": 1379}, "range_per_cm": [1427, 1459], "harmonic_with_D_per_cm": 1082, "normal_intensity_km_per_mol": {"r²SCAN+rVV10": 0.4, "rev-vdW-DF2": 0.4, "PBEsol": 0.2}, "in_plane_intensity_km_per_mol": {"PBEsol": 2.9}}, {"assignment": "umbrella of CH₃ on Si", "at": "C102 C106", "share_percent": 70, "mixed_with": "rock of CH₃ on N (18%)", "modes": 2, "harmonic_per_cm": {"r²SCAN+rVV10": 1281, "rev-vdW-DF2": 1249, "PBEsol": 1225}, "range_per_cm": [1274, 1288], "by_field_per_cm": {"normal": 1286, "in_plane": 1278}, "harmonic_with_D_per_cm": 1018, "normal_intensity_km_per_mol": {"r²SCAN+rVV10": 27, "rev-vdW-DF2": 21, "PBEsol": 27}, "in_plane_intensity_km_per_mol": {"PBEsol": 70}}, {"assignment": "rock of CH₃ on N", "at": "C110 C112", "share_percent": 40, "mixed_with": "umbrella of CH₃ on Si (39%)", "modes": 1, "harmonic_per_cm": {"r²SCAN+rVV10": 1280, "rev-vdW-DF2": 1249, "PBEsol": 1226}, "normal_intensity_km_per_mol": {"r²SCAN+rVV10": 1.0, "rev-vdW-DF2": 2.5, "PBEsol": 2.0}, "in_plane_intensity_km_per_mol": {"PBEsol": 23}}, {"assignment": "rock of CH₃ on N", "at": "C110 C112", "share_percent": 53, "mixed_with": "antisymmetric N–C stretch of CH₃ on N (18%)", "modes": 2, "harmonic_per_cm": {"r²SCAN+rVV10": 1170, "rev-vdW-DF2": 1142, "PBEsol": 1147}, "range_per_cm": [1167, 1178], "by_field_per_cm": {"normal": 1168, "in_plane": 1175}}, {"assignment": "bend of OH on Si", "at": "O92", "share_percent": 36, "mixed_with": "rock of CH₃ on N (28%); antisymmetric N–C stretch of CH₃ on N (19%)", "modes": 1, "harmonic_per_cm": {"r²SCAN+rVV10": 1143, "rev-vdW-DF2": 1119}, "normal_intensity_km_per_mol": {"r²SCAN+rVV10": 0.1, "rev-vdW-DF2": 4.8}}, {"assignment": "rock of CH₃ on N", "at": "C110 C112", "share_percent": 76, "modes": 1, "harmonic_per_cm": {"r²SCAN+rVV10": 1115, "rev-vdW-DF2": 1081, "PBEsol": 1069}, "in_plane_intensity_km_per_mol": {"PBEsol": 1.3}}, {"assignment": "bend of OH on Si", "at": "O96", "share_percent": 59, "mixed_with": "antisymmetric Si–O stretch of O on two Si (24%)", "modes": 1, "harmonic_per_cm": {"r²SCAN+rVV10": 1108, "rev-vdW-DF2": 1104, "PBEsol": 1120}}, {"assignment": "rock of CH₃ on N", "at": "C110 C112", "share_percent": 53, "mixed_with": "antisymmetric N–C stretch of CH₃ on N (36%)", "modes": 1, "harmonic_per_cm": {"r²SCAN+rVV10": 1072, "rev-vdW-DF2": 1037, "PBEsol": 1030}}, {"assignment": "antisymmetric Si–O stretch of O on two Si", "at": "O100", "share_percent": 68, "modes": 1, "harmonic_per_cm": {"r²SCAN+rVV10": 1061, "rev-vdW-DF2": 1016, "PBEsol": 1028}, "bond_Å": {"r²SCAN+rVV10": 1.635, "rev-vdW-DF2": 1.652, "PBEsol": 1.649}, "force_constant_eV_per_Å2": 23.4}, {"assignment": "Si–O stretch of OH on Si", "at": "O92 O98", "share_percent": 64, "modes": 2, "harmonic_per_cm": {"r²SCAN+rVV10": 994, "rev-vdW-DF2": 968, "PBEsol": 984}, "range_per_cm": [981, 999], "harmonic_with_D_per_cm": 1000, "bond_Å": {"r²SCAN+rVV10": 1.6, "rev-vdW-DF2": 1.611, "PBEsol": 1.606}, "force_constant_eV_per_Å2": 30.7}, {"assignment": "symmetric N–C stretch of CH₃ on N", "at": "C110 C112", "share_percent": 55, "modes": 1, "harmonic_per_cm": {"r²SCAN+rVV10": 965, "rev-vdW-DF2": 936, "PBEsol": 950}, "normal_intensity_km_per_mol": {"r²SCAN+rVV10": 0.0, "rev-vdW-DF2": 0.0, "PBEsol": 0.1}, "bond_Å": {"r²SCAN+rVV10": 1.469, "rev-vdW-DF2": 1.474, "PBEsol": 1.467}, "force_constant_eV_per_Å2": 18.8}, {"assignment": "Si–O stretch of OH on Si", "at": "O96", "modes": 1, "harmonic_per_cm": {"r²SCAN+rVV10": 935, "rev-vdW-DF2": 904, "PBEsol": 909}, "harmonic_with_D_per_cm": 927, "bond_Å": {"r²SCAN+rVV10": 1.63, "rev-vdW-DF2": 1.643, "PBEsol": 1.643}, "force_constant_eV_per_Å2": 25.8}, {"assignment": "torsion of OH on Si", "at": "O92", "share_percent": 79, "modes": 1, "harmonic_per_cm": {"r²SCAN+rVV10": 891, "rev-vdW-DF2": 886, "PBEsol": 919}, "harmonic_with_D_per_cm": 641}, {"assignment": "rock of CH₃ on Si", "at": "C102 C106", "share_percent": 76, "modes": 2, "harmonic_per_cm": {"r²SCAN+rVV10": 842, "rev-vdW-DF2": 823, "PBEsol": 813}, "range_per_cm": [838, 853], "by_field_per_cm": {"normal": 853, "in_plane": 840}, "harmonic_with_D_per_cm": 741}, {"assignment": "antisymmetric Si–C stretch of CH₃ on Si", "at": "C102 C106", "share_percent": 52, "mixed_with": "rock of CH₃ on Si (20%); skeletal bend at Si on two C, N and O (19%)", "modes": 1, "harmonic_per_cm": {"r²SCAN+rVV10": 807, "rev-vdW-DF2": 789, "PBEsol": 790}, "normal_intensity_km_per_mol": {"r²SCAN+rVV10": 0.0, "rev-vdW-DF2": 0.0, "PBEsol": 0.0}, "bond_Å": {"r²SCAN+rVV10": 1.852, "rev-vdW-DF2": 1.863, "PBEsol": 1.857}, "force_constant_eV_per_Å2": 15.6}, {"assignment": "rock of CH₃ on Si", "at": "C102 C106", "modes": 1, "harmonic_per_cm": {"r²SCAN+rVV10": 743, "rev-vdW-DF2": 728, "PBEsol": 710}, "harmonic_with_D_per_cm": 574, "normal_intensity_km_per_mol": {"r²SCAN+rVV10": 0.0, "rev-vdW-DF2": 0.0, "PBEsol": 0.1}}, {"assignment": "symmetric Si–C stretch of CH₃ on Si", "at": "C102 C106", "share_percent": 40, "coupling_percent": 6, "modes": 1, "harmonic_per_cm": {"r²SCAN+rVV10": 718, "rev-vdW-DF2": 697, "PBEsol": 698}, "bond_Å": {"r²SCAN+rVV10": 1.852, "rev-vdW-DF2": 1.863, "PBEsol": 1.857}, "force_constant_eV_per_Å2": 15.7}, {"assignment": "rock of CH₃ on Si", "at": "C102 C106", "share_percent": 60, "mixed_with": "antisymmetric Si–C stretch of CH₃ on Si (35%)", "modes": 1, "harmonic_per_cm": {"r²SCAN+rVV10": 689, "rev-vdW-DF2": 674, "PBEsol": 665}, "harmonic_with_D_per_cm": 553, "normal_intensity_km_per_mol": {"r²SCAN+rVV10": 0.0, "rev-vdW-DF2": 0.0, "PBEsol": 0.3}, "in_plane_intensity_km_per_mol": {"PBEsol": 0.2}}], "strongest_left_out_for_their_coupling": ["skeletal bend at Si on two C, N and O", "torsion of OH on Si", "symmetric Si–C stretch of CH₃ on Si", "skeletal bend at N on two C and Si", "Si–N stretch of N on two C and Si"], "agreement": "rev-vdW-DF2's wavenumbers lie a mean 2.6% below r²SCAN+rVV10's, and it agrees on the order of 89 of 89 pairs of bands 20 to 200 cm⁻¹ apart. PBEsol's wavenumbers lie a mean 2.8% below r²SCAN+rVV10's, and it agrees on the order of 81 of 84 pairs of bands 20 to 200 cm⁻¹ apart."}, "after_the_step": {"moving_atoms": "Si₅C₂H₈O₄", "modes_given": "27 of 57", "bands": [{"assignment": "O–H stretch of OH on Si", "at": "O92", "modes": 1, "harmonic_per_cm": {"r²SCAN+rVV10": 3841, "rev-vdW-DF2": 3715, "PBEsol": 3706}, "with_anharmonicity_per_cm": 3653, "harmonic_with_D_per_cm": 2797, "bond_Å": {"r²SCAN+rVV10": 0.959, "rev-vdW-DF2": 0.97, "PBEsol": 0.972}, "force_constant_eV_per_Å2": 50.4}, {"assignment": "O–H stretch of hydrogen-bonded OH on Si", "at": "O98", "modes": 1, "harmonic_per_cm": {"r²SCAN+rVV10": 3561, "rev-vdW-DF2": 3395, "PBEsol": 3317}, "with_anharmonicity_per_cm": 3333, "harmonic_with_D_per_cm": 2595, "bond_Å": {"r²SCAN+rVV10": 0.973, "rev-vdW-DF2": 0.986, "PBEsol": 0.992}, "force_constant_eV_per_Å2": 43.7, "hydrogen_bond": "1.79 Å from H to O"}, {"assignment": "antisymmetric C–H stretch of CH₃ on Si", "at": "C102 C106", "modes": 4, "harmonic_per_cm": {"r²SCAN+rVV10": 3112, "rev-vdW-DF2": 3029, "PBEsol": 3050}, "range_per_cm": [3104, 3132], "with_anharmonicity_per_cm": 2986, "harmonic_with_D_per_cm": 2301, "normal_intensity_km_per_mol": {"r²SCAN+rVV10": 3.9, "rev-vdW-DF2": 3.3, "PBEsol": 1.1}, "in_plane_intensity_km_per_mol": {"PBEsol": 3.9}, "bond_Å": {"r²SCAN+rVV10": 1.093, "rev-vdW-DF2": 1.101, "PBEsol": 1.103}, "force_constant_eV_per_Å2": 30.4}, {"assignment": "symmetric C–H stretch of CH₃ on Si", "at": "C102 C106", "modes": 2, "harmonic_per_cm": {"r²SCAN+rVV10": 3023, "rev-vdW-DF2": 2947, "PBEsol": 2956}, "range_per_cm": [3017, 3024], "with_anharmonicity_per_cm": 2897, "harmonic_with_D_per_cm": 2173, "normal_intensity_km_per_mol": {"r²SCAN+rVV10": 0.5, "rev-vdW-DF2": 0.5, "PBEsol": 0.0}, "in_plane_intensity_km_per_mol": {"PBEsol": 3.9}, "bond_Å": {"r²SCAN+rVV10": 1.094, "rev-vdW-DF2": 1.102, "PBEsol": 1.103}, "force_constant_eV_per_Å2": 30.2}, {"assignment": "antisymmetric deformation of CH₃ on Si", "at": "C102 C106", "modes": 4, "harmonic_per_cm": {"r²SCAN+rVV10": 1446, "rev-vdW-DF2": 1405, "PBEsol": 1379}, "range_per_cm": [1434, 1452], "harmonic_with_D_per_cm": 1042, "normal_intensity_km_per_mol": {"r²SCAN+rVV10": 4.4, "rev-vdW-DF2": 4.2, "PBEsol": 5.1}, "in_plane_intensity_km_per_mol": {"PBEsol": 12}}, {"assignment": "umbrella of CH₃ on Si", "at": "C102 C106", "modes": 2, "harmonic_per_cm": {"r²SCAN+rVV10": 1279, "rev-vdW-DF2": 1249, "PBEsol": 1218}, "range_per_cm": [1275, 1285], "by_field_per_cm": {"normal": 1284, "in_plane": 1276}, "harmonic_with_D_per_cm": 1021, "normal_intensity_km_per_mol": {"r²SCAN+rVV10": 33, "rev-vdW-DF2": 28, "PBEsol": 35}, "in_plane_intensity_km_per_mol": {"PBEsol": 67}}, {"assignment": "antisymmetric Si–O stretch of O on two Si", "at": "O100", "share_percent": 80, "modes": 1, "harmonic_per_cm": {"r²SCAN+rVV10": 1048, "rev-vdW-DF2": 1007, "PBEsol": 1020}, "bond_Å": {"r²SCAN+rVV10": 1.634, "rev-vdW-DF2": 1.648, "PBEsol": 1.644}, "force_constant_eV_per_Å2": 24.3}, {"assignment": "Si–O stretch of OH on Si", "at": "O92 O98", "share_percent": 61, "mixed_with": "antisymmetric Si–O stretch of O on two Si (17%)", "modes": 2, "harmonic_per_cm": {"r²SCAN+rVV10": 981, "rev-vdW-DF2": 954, "PBEsol": 966}, "range_per_cm": [964, 984], "harmonic_with_D_per_cm": 986, "bond_Å": {"r²SCAN+rVV10": 1.611, "rev-vdW-DF2": 1.625, "PBEsol": 1.62}, "force_constant_eV_per_Å2": 29.5}, {"assignment": "antisymmetric Si–O stretch of O on two Si", "at": "O96", "share_percent": 71, "modes": 1, "harmonic_per_cm": {"r²SCAN+rVV10": 950, "rev-vdW-DF2": 913, "PBEsol": 918}, "harmonic_with_D_per_cm": 954, "normal_intensity_km_per_mol": {"r²SCAN+rVV10": 0.3, "rev-vdW-DF2": 4.6, "PBEsol": 8.2}, "bond_Å": {"r²SCAN+rVV10": 1.647, "rev-vdW-DF2": 1.662, "PBEsol": 1.662}, "force_constant_eV_per_Å2": 21.9}, {"assignment": "rock of CH₃ on Si", "at": "C102 C106", "share_percent": 52, "mixed_with": "symmetric Si–O stretch of O on two Si (16%)", "modes": 2, "harmonic_per_cm": {"r²SCAN+rVV10": 876, "rev-vdW-DF2": 850, "PBEsol": 849}, "range_per_cm": [872, 877]}, {"assignment": "bend of OH on Si", "at": "O92", "share_percent": 62, "modes": 1, "harmonic_per_cm": {"r²SCAN+rVV10": 849, "rev-vdW-DF2": 830, "PBEsol": 831}}, {"assignment": "antisymmetric Si–C stretch of CH₃ on Si", "at": "C102 C106", "share_percent": 50, "mixed_with": "skeletal bend at Si on two C and two O (18%); rock of CH₃ on Si (17%)", "modes": 1, "harmonic_per_cm": {"r²SCAN+rVV10": 827, "rev-vdW-DF2": 806, "PBEsol": 806}, "bond_Å": {"r²SCAN+rVV10": 1.843, "rev-vdW-DF2": 1.855, "PBEsol": 1.85}, "force_constant_eV_per_Å2": 16.4}, {"assignment": "symmetric Si–O stretch of O on two Si", "at": "O96 O100", "share_percent": 43, "mixed_with": "rock of CH₃ on Si (19%); motion of the slab's own bonds (15%)", "coupling_percent": 4, "modes": 2, "harmonic_per_cm": {"r²SCAN+rVV10": 755, "rev-vdW-DF2": 732, "PBEsol": 728}, "range_per_cm": [731, 765], "by_field_per_cm": {"normal": 731, "in_plane": 757}, "bond_Å": {"r²SCAN+rVV10": 1.653, "rev-vdW-DF2": 1.669, "PBEsol": 1.666}, "force_constant_eV_per_Å2": 21.8}, {"assignment": "rock of CH₃ on Si", "at": "C102 C106", "share_percent": 68, "modes": 1, "harmonic_per_cm": {"r²SCAN+rVV10": 747, "rev-vdW-DF2": 730, "PBEsol": 718}, "harmonic_with_D_per_cm": 576, "normal_intensity_km_per_mol": {"r²SCAN+rVV10": 0.0, "rev-vdW-DF2": 0.2, "PBEsol": 0.0}}, {"assignment": "rock of CH₃ on Si", "at": "C102 C106", "share_percent": 42, "mixed_with": "motion of the slab's own bonds (27%); antisymmetric Si–C stretch of CH₃ on Si (19%)", "coupling_percent": 15, "modes": 1, "harmonic_per_cm": {"r²SCAN+rVV10": 691, "rev-vdW-DF2": 676, "PBEsol": 666}, "harmonic_with_D_per_cm": 553, "normal_intensity_km_per_mol": {"r²SCAN+rVV10": 0.1, "rev-vdW-DF2": 1.8, "PBEsol": 0.0}}], "strongest_left_out_for_their_coupling": ["torsion of OH on Si", "skeletal bend at Si on two C and two O"], "agreement": "rev-vdW-DF2's wavenumbers lie a mean 2.8% below r²SCAN+rVV10's, and it agrees on the order of 32 of 32 pairs of bands 20 to 200 cm⁻¹ apart. PBEsol's wavenumbers lie a mean 3.1% below r²SCAN+rVV10's, and it agrees on the order of 32 of 32 pairs of bands 20 to 200 cm⁻¹ apart.", "positions_Å": "Si71 10.32 0.70 13.22; Si72 8.26 6.52 13.48; Si74 7.38 1.90 13.60; Si79 11.19 6.68 13.59; O92 11.31 0.70 14.49; H93 11.36 1.48 15.05; O96 8.48 5.22 14.45; O98 7.21 2.85 14.88; H99 7.46 3.78 14.73; O100 11.09 5.45 14.64; Si101 9.75 5.12 15.54; C102 9.51 6.41 16.85; H103 8.58 6.24 17.40; H104 10.34 6.39 17.57; H105 9.47 7.41 16.42; C106 9.90 3.42 16.23; H107 10.89 3.32 16.69; H108 9.78 2.66 15.45; H109 9.15 3.22 16.98"}, "difference_spectrum": {"about": "r²SCAN+rVV10's harmonic spectrum of the moving groups alone, after the step less before, for a field along the normal, with Gaussian lines 20 cm⁻¹ wide at half height. These are its largest peaks above 1020 cm⁻¹ that come from the bands given, each as the km/mol of one line of the same height. A band that only shifts makes a loss beside a gain, though one of the two can be too low or too weak to be listed. Gases aren't included. Nor are any groups that were held, whose intensities can change by as much or more, as an adsorbate screens or turns them.", "peaks": [{"per_cm": 3841, "mostly": "O–H stretch of OH on Si"}, {"per_cm": 3674, "mostly": "O–H stretch of hydrogen-bonded OH on Si"}, {"per_cm": 3099, "loss": 11, "mostly": "antisymmetric C–H stretch of CH₃ on Si"}, {"per_cm": 3046, "loss": 13, "mostly": "C–H stretch of CH₃ on N"}, {"per_cm": 3010, "mostly": "O–H stretch of hydrogen-bonded OH on Si"}, {"per_cm": 2962, "loss": 83, "mostly": "symmetric C–H stretch of CH₃ on N"}, {"per_cm": 1490, "loss": 6.2, "mostly": "antisymmetric deformation of CH₃ on N"}, {"per_cm": 1281, "gain": 9.0, "mostly": "umbrella of CH₃ on Si"}, {"per_cm": 1168, "mostly": "rock of CH₃ on N"}, {"per_cm": 1108, "mostly": "bend of OH on Si"}, {"per_cm": 1066, "mostly": "antisymmetric Si–O stretch of O on two Si"}, {"per_cm": 1046, "mostly": "antisymmetric Si–O stretch of O on two Si"}], "held_groups": "By PBEsol's forces in fields of ±0.1 V/Å, and with each bond as a local mode, the held bonds' stretches' summed normal intensity goes from 13 to 35 km/mol for 2 O–H."}, "run_times": ["r²SCAN+rVV10 relaxation in VASP, after a rough warm-up in PBEsol, 2 runs (108 to 118 atoms): 739 to 2,138 s each on 32 vCPUs (AMD EPYC).", "r²SCAN+rVV10 force constants and dipole derivatives by finite differences in VASP, after a rough warm-up in PBEsol, 19 runs (108 to 118 atoms): 1,258 to 8,176 s each on 32 vCPUs (AMD EPYC, Intel Xeon).", "rev-vdW-DF2 relaxation in VASP, after a rough warm-up in PBEsol, 2 runs (108 to 118 atoms): 1,275 to 1,671 s each on 16 vCPUs (AMD EPYC).", "rev-vdW-DF2 force constants and dipole derivatives by finite differences in VASP, after a rough warm-up in PBEsol, 14 runs (108 to 118 atoms): 888 to 8,993 s each on 16 vCPUs (AMD EPYC, Intel Xeon).", "PBEsol relaxation in VASP, after a rough warm-up in PBEsol, 2 runs (108 to 118 atoms): 743 to 985 s each on 16 vCPUs (AMD EPYC).", "PBEsol force constants and dipole derivatives by finite differences in VASP, after a rough warm-up in PBEsol, 14 runs (108 to 118 atoms): 368 to 4,051 s each on 16 vCPUs (AMD EPYC, Intel Xeon).", "PBEsol Born charges by perturbation theory in VASP, after a rough warm-up in PBEsol, 2 runs (108 to 118 atoms): 1,187 to 2,976 s each on 16 vCPUs (AMD EPYC).", "PBEsol forces in two fields along the normal in VASP, after a rough warm-up in PBEsol, 2 runs (108 to 118 atoms): 254 to 378 s each on 16 vCPUs (AMD EPYC)."]}